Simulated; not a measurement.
{"formula": "Y5NS4", "space_group": "I4/mmm", "property": "Bader charges", "method": {"name": "r²SCAN, with Bader's analysis of the density", "program": "our DFT code", "known_error": "In our tests on over 100 crystals, our DFT code's and VASP's mean charges of an element differed by 0.01 e in the median, and by about 0.3 e at most, in perchlorates, where our DFT code's match a calculation with all the electrons."}, "notes": ["A Bader charge is not an oxidation state: in a salt it's usually smaller, and in an alloy it also counts how the atoms share the space.", "Our own script averages the atoms' charges, and gives any maximum of the density on a bond between two like atoms of a non-metal or metalloid to those atoms.", "Electrons between the atoms, as in an electride, count as an atom's unless the density has a maximum there."], "structure": {"cell": {"a": 3.831, "c": 27.206}, "sites": [["Y", "2a", 0, 0, 0], ["Y", "4e", 0, 0, 0.2023], ["Y", "4e", 0, 0, 0.4146], ["N", "2b", 0, 0, 0.5], ["S", "4e", 0, 0, 0.0992], ["S", "4e", 0, 0, 0.3048]], "relaxed_in": "r²SCAN", "starting_structure": "a calculated one from the Alexandria database"}, "values": {"mean_charges_e": {"Y": 1.75, "N": -2.04, "S": -1.67}, "mean_basin_volumes_Å3": {"Y": 15.0, "N": 19.3, "S": 26.3}}, "ground_state": {"method": "r²SCAN", "program": "our DFT code", "energy_above_hull_meV_per_atom": 68, "magnetic_order": "none"}, "run_times": {"this_property": ["Our DFT code, r²SCAN single point with Bader charges (10 atoms, 484 k-points): 20 s on 4 vCPUs (AMD EPYC)."]}}